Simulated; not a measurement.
{"step": "O–H → H on another O, sought towards the channel's middle, in a cell of charge +1", "site": "one of the stack's own O atoms", "place": "3.7 Å into the amorphous HfO₂ from interface 1, amorphous InGaZn₄O₇ under amorphous HfO₂", "stack": "amorphous HfO₂ on amorphous InGaZn₄O₇", "series": ["a proton's hop in amorphous HfO₂, towards the channel's middle, in a stack of amorphous HfO₂ on amorphous InGaZn₄O₇, by its depth at interface 1, amorphous InGaZn₄O₇ under amorphous HfO₂"], "model": "The clean cell has 263 atoms and is 11.0 × 11.0 Å in the plane. It repeats 14 Å of amorphous InGaZn₄O₇ and 12 Å of amorphous HfO₂, with no vacuum. The periodic stack has 14 Å of amorphous InGaZn₄O₇ and 12 Å of amorphous HfO₂, with two abrupt interfaces and no hydrogen. Both glasses were melted and quenched together, with walls to keep their cations from mixing, on the learned potential NEP89, and then annealed on the learned potential PET-MAD, while a restraint kept the layers from polarising along the normal. This one was chosen from 10 that r²SCAN relaxed, by their energies, gaps, built-in fields and odd coordinations. r²SCAN aged it by keeping whichever of 560 local disturbances lowered it, and relaxed its atoms and its period at a fixed area. It is one model of many possible local structures.", "method": "Plane-wave PAW DFT in our DFT code, with waves that fade out about a cutoff of 510 eV and end at 561, the one k-point (¼, ¼, ¼) and 0.01 eV of Gaussian smearing. A model of springs sketched routes for this step, with its possible partners and the sides from which they meet. A learned potential followed those, and proposed 3 routes. The meta-GGA r²SCAN took a single point at each one's top, and relaxed the ends of each, with all atoms free in a fixed lattice. It ran a climbing-image nudged elastic band of five inner images on 1 of them. The screened hybrid HSE06 then relaxed that route's ends and band again. The values in the double range-separated hybrid HISS are single points on HSE06's structures. A charge's periodic images are removed by this study's own solution of Komsa and Pasquarello's model for layered dielectrics. A band edge is the bulk's in the same functional, lined up by the potential in its layer. Every functional's start, top and end were solved with a search for lower electronic states. This is one step at one site of one model, and another mechanism can be lower. The energies have no vibrations, tunnelling or temperature.", "known_errors": "Against 10 measured activation energies of H₂'s reaction with dangling bonds and of the H's loss, with zero-point terms, HSE06 was 0.35 eV off on average (16% of their size). That missed our marks, but beat predicting no change between like cases. The others' mean misses were: HISS 0.36 eV (17%), r²SCAN 0.39 eV (18%). At the Si and Ge of a channel, its barriers counted from H₂ in the gas were on average 0.33 eV too low (21%), and its energies to free an H atom 0.48 eV too high (18%). Some of the measured barriers count from H₂ dissolved in the oxide, which could move that first error by 0.1 eV (6%) either way. Those are all in Si, SiGe, SiC or SiO₂, and no other material's, passivant's or step's energy was checked. In 162 cases drawn at random, a wider search from another seed found a top over 0.1 eV lower in r²SCAN for 11, by up to 1.05 eV (65% of its barrier). In 124 cases, VASP's r²SCAN barrier on the same structures differed by 0.01 eV on average (0.9%).", "notes": ["In HSE06 an atom over 5 Å away moves by over 0.4 Å between the ends, so the energies may include a change in the stack itself.", "The two paths differ in whether Hf164–O233, Ga3–O67, O82–Hf152 and O131–Hf175 change, so some of the functionals' spread may come from that."], "conventions": "The reaction energy is the end's less the start's. Each is this route's own local minimum, with the reactants or the products side by side, and their lowest form can lie well under it. Atoms keep their numbers in the clean stack, but for added ones and the site's own H, which follow those, and z runs across the layers. Each near atom is given in one periodic image, so a bond may cross the cell's edge. An IAO charge is an atom's charge in our DFT code's intrinsic atomic orbitals. This thin cell's gap is wider than the bulk's, so it can hold a carrier on atoms that it would leave in a thick layer.", "bonds_in_HSE06": {"broken": ["O139–H264", "Hf164–O233", "Hf168–O218"], "formed": ["Ga3–O67", "O82–Hf152", "O131–Hf175", "O139–Hf168", "O195–H264"]}, "barrier_eV": {"HSE06": 0.66, "HISS": 0.73, "r²SCAN": 0.66}, "reverse_barrier_eV": {"HSE06": 0.23, "HISS": 0.29, "r²SCAN": 0.22}, "reaction_energy_eV": {"HSE06": 0.43, "HISS": 0.43, "r²SCAN": 0.44}, "agreement_of_the_functionals": {"spread_of_the_barrier": "0.07 eV, or 11% of HSE06's barrier", "all_give_the_reaction_energy_one_sign": true}, "paths": {"HSE06": {"distance_along_it_angstrom": [0.0, 0.54, 1.19, 1.71, 2.3, 2.87, 3.36], "uncorrected_energy_eV": [0.0, 0.09, 0.66, 0.47, 0.43, 0.42, 0.41], "lengths_angstrom": {"Ga3–O67": [2.67, 2.68, 2.7, 2.67, 2.47, 2.32, 2.23], "O82–Hf152": [3.13, 3.11, 3.1, 3.07, 2.98, 2.88, 2.79], "O131–Hf175": [3.17, 3.08, 2.98, 2.94, 2.9, 2.86, 2.83], "O139–Hf168": [2.95, 2.76, 2.62, 2.38, 2.28, 2.23, 2.22], "O139–H264": [0.96, 0.97, 1.27, 1.82, 2.01, 2.07, 2.07], "Hf164–O233": [2.38, 2.41, 2.44, 2.46, 2.57, 2.72, 2.86], "Hf168–O218": [2.42, 2.53, 2.64, 2.73, 2.85, 2.94, 2.97], "O195–H264": [2.28, 1.9, 1.17, 0.98, 0.97, 0.97, 0.97]}}, "r²SCAN": {"distance_along_it_angstrom": [0.0, 0.41, 0.86, 1.29, 1.66, 2.06, 2.5], "uncorrected_energy_eV": [0.0, 0.03, 0.24, 0.66, 0.51, 0.45, 0.43], "lengths_angstrom": {"O139–Hf168": [2.91, 2.72, 2.65, 2.58, 2.4, 2.3, 2.25], "O139–H264": [0.97, 0.97, 0.99, 1.28, 1.69, 1.96, 2.09], "Hf168–O218": [2.44, 2.54, 2.64, 2.68, 2.74, 2.83, 2.92], "O195–H264": [2.29, 2.13, 1.68, 1.17, 1.0, 0.98, 0.98]}}}, "hydrogen's_vibrations_in_r²SCAN": {"moving_atoms_with_all_others_held": ["H264"], "harmonic_modes_per_cm": {"start": [720, 813, 3581], "top": ["859i", 1310, 1559], "end": [681, 930, 3473]}, "zero_point_energy_to_add_eV": {"barrier": {"H": -0.139, "D": -0.098}, "reverse_barrier": {"H": -0.137, "D": -0.097}, "reaction_energy": {"H": -0.002, "D": -0.001}}}, "rates": {"about": "Estimates as (kT/h) exp(−barrier/kT), with any zero-point term above, and with no entropy or tunnelling. They are for atoms that already lie as at that end, so the supply of a reactant isn't in them. A barrier under 0.15 eV has none, nor has a path with no top between its ends, or an end that is held or that lies over a dip. The isotope ratio is from the harmonic partition functions of the modes above. An error of 0.1 eV is a factor of 18 at 125 °C, and of 6 at 400 °C.", "forward at 125 °C": {"log10_per_second": {"HSE06": 6.3, "HISS": 5.4, "r²SCAN": 6.3}, "spread_in_decades": 0.9, "rate_over_that_with_D_for_every_moving_H": 3.7}, "forward at 400 °C": {"log10_per_second": {"HSE06": 9.2, "HISS": 8.7, "r²SCAN": 9.2}, "spread_in_decades": 0.5, "rate_over_that_with_D_for_every_moving_H": 2.4}, "reverse at 125 °C": {"log10_per_second": {"HISS": 11.0}, "rate_over_that_with_D_for_every_moving_H": 3.6}, "reverse at 400 °C": {"log10_per_second": {"HISS": 12.0}, "rate_over_that_with_D_for_every_moving_H": 2.4}}, "electrons_in_HSE06": {"gap of amorphous InGaZn₄O₇, eV": 2.47, "start": {"iao_charges": {"H264": 0.38, "O139": -0.78, "O195": -0.8}}, "top": {"iao_charges": {"H264": 0.36, "O139": -0.84, "O195": -0.81}}, "end": {"iao_charges": {"H264": 0.39, "O139": -0.83, "O195": -0.79}}}, "ends_in_HSE06": {"start": [{"atom": "H264", "bonds_angstrom": {"O139": 0.964}}, {"atom": "O139", "bonds_angstrom": {"H264": 0.964, "Hf172": 2.14, "Hf158": 2.171}, "bond_angles_degrees": [102.0, 109.7, 133.4]}, {"atom": "O195", "bonds_angstrom": {"Hf175": 2.062, "Hf150": 2.077, "Hf158": 2.194}, "bond_angles_degrees": [115.4, 118.3, 126.1]}], "end": [{"atom": "H264", "bonds_angstrom": {"O195": 0.971}}, {"atom": "O139", "bonds_angstrom": {"Hf172": 2.09, "Hf158": 2.106, "Hf168": 2.216}, "bond_angles_degrees": [103.1, 117.8, 124.4]}, {"atom": "O195", "bonds_angstrom": {"H264": 0.971, "Hf175": 2.208, "Hf150": 2.337, "Hf158": 2.379}, "bond_angles_degrees": [91.7, 102.0, 103.7, 110.7, 112.9, 127.9]}]}, "near_atoms_in_HSE06_angstrom": {"start": {"H264": [-0.57, 0.49, 0.15], "O195": [1.33, -0.62, -0.44], "O139": [-0.92, -0.06, 0.85], "Hf158": [0.48, -1.66, 1.3], "O196": [1.83, -0.11, 1.98], "Hf175": [0.6, -1.22, -2.27], "O236": [-0.61, 0.36, -2.55], "O71": [-1.7, 2.16, -0.16], "Hf150": [2.88, 0.73, -0.12], "Hf172": [-1.98, 1.35, 2.06], "O77": [-1.38, -2.63, 1.05], "Hf145": [-2.3, 1.35, -1.92], "O238": [-3.25, -0.16, -0.91], "Hf168": [-2.97, -1.99, -0.04], "O210": [0.38, -3.05, -1.65], "O213": [1.43, -3.27, 0.83], "O251": [-0.25, 2.96, 2.11], "O200": [-0.58, 0.82, 3.56], "O191": [2.54, 1.86, -1.79], "O243": [2.41, -0.69, -2.85], "O131": [-2.32, -2.43, -2.07], "O194": [0.13, -1.9, 3.29], "O115": [-2.78, -0.26, 3.02], "O250": [-4.33, -1.0, 1.1], "Hf164": [-2.13, -4.27, 2.3], "O82": [2.24, 3.68, 3.35], "O218": [-3.94, -3.48, 1.6], "O233": [-0.28, -5.47, 1.42], "Hf152": [1.03, 3.85, 6.23], "O67": [1.71, 2.13, -10.82], "Ga3": [3.16, 3.27, -12.76]}, "top, those over 0.1 Å from the start": {"H264": [0.0, 0.0, 0.0], "O195": [1.02, -0.36, -0.45], "O139": [-1.01, -0.2, 0.74], "Hf158": [0.38, -1.68, 1.4], "Hf175": [0.51, -1.22, -2.34], "O236": [-0.67, 0.38, -2.65], "Hf172": [-1.92, 1.27, 1.95], "O77": [-1.4, -2.73, 1.11], "Hf168": [-2.87, -1.88, -0.03], "O243": [2.37, -0.7, -2.72], "O131": [-2.24, -2.34, -2.07], "O218": [-3.99, -3.55, 1.69]}, "end, those over 0.1 Å from the start": {"H264": [0.31, 0.34, -0.33], "O195": [1.03, -0.3, -0.46], "O139": [-1.28, -0.36, 0.81], "Hf158": [0.3, -1.63, 1.37], "Hf175": [0.47, -1.24, -2.38], "O236": [-0.64, 0.44, -2.64], "Hf150": [2.95, 0.94, 0.02], "Hf172": [-1.98, 1.24, 1.96], "O77": [-1.43, -2.84, 1.11], "O238": [-3.36, -0.08, -1.03], "Hf168": [-2.78, -1.76, -0.03], "O213": [1.41, -3.13, 0.83], "O251": [-0.35, 2.78, 1.99], "O243": [2.35, -0.73, -2.72], "O131": [-2.14, -2.27, -2.06], "O194": [0.03, -1.91, 3.31], "O115": [-2.91, -0.27, 3.13], "Hf164": [-2.26, -4.29, 2.37], "O82": [2.09, 3.63, 3.6], "O218": [-4.12, -3.66, 1.81], "O233": [0.04, -5.66, 1.37], "Hf152": [1.03, 3.75, 6.18], "O67": [1.84, 2.2, -11.02], "Ga3": [3.05, 3.15, -12.64]}}, "other_routes_in_r²SCAN": ["Its end relaxed to the start's bonds, or most of the way."], "run_times": ["r²SCAN relaxation in our DFT code (263 atoms): 108 s on 16 vCPUs (AMD EPYC).", "r²SCAN single point with a search for lower states in our DFT code, 4 runs (263 to 264 atoms): 173 to 299 s each on 32 vCPUs (AMD EPYC).", "sketches of the reaction's routes from a model of springs: 5 s on 2 vCPUs (AMD EPYC).", "searches for saddles and their ends with a learned potential, and not DFT (264 atoms): 18 s on one shared H100.", "r²SCAN single point in our DFT code, 3 runs (264 atoms): 97 to 112 s each on 16 vCPUs (AMD EPYC, Intel Xeon).", "r²SCAN relaxation of a reaction's end in our DFT code, 6 runs (264 atoms): 200 to 514 s each on 16 vCPUs (AMD EPYC).", "r²SCAN elastic band in our DFT code (264 atoms): 735 s on 32 vCPUs (Intel Xeon).", "HSE06 relaxation in our DFT code (263 atoms): 42 s on one H200.", "HSE06 single point with a search for lower states in our DFT code (263 atoms): 1,211 s on 32 vCPUs (AMD EPYC).", "HSE06 relaxation of a reaction's end in our DFT code, 2 runs (264 atoms): 30 to 49 s each on one H200.", "HSE06 elastic band in our DFT code (264 atoms): 135 s on one H200.", "HSE06 single point with a search for lower states in our DFT code (264 atoms): 76 s on one H200.", "HSE06 single point with a search for lower states in our DFT code, 2 runs (264 atoms): 63 to 64 s each on one H100.", "HISS single point with a search for lower states in our DFT code, 2 runs (264 atoms): 87 to 95 s each on one H200.", "HISS single point with a search for lower states in our DFT code (263 atoms): 1,617 s on 32 vCPUs (AMD EPYC).", "HISS single point with a search for lower states in our DFT code (264 atoms): 86 s on one H100.", "r²SCAN displacements of hydrogen in our DFT code, 3 runs (264 atoms): 377 to 440 s each on 16 vCPUs (AMD EPYC)."]}